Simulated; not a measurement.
{"material": "Cr(110) on NbC(001) (rock salt structure)", "family": "metal films on conducting carbides and nitrides", "design": {"metal": "Cr(110)", "substrate": "NbC(001)"}, "interface": "Cr(110) on NbC(001) (rock salt structure)", "metal_structure": "bcc", "model": "A clean film on a clean face, at 0 K. It is strained to a common cell with at least six of its atoms to a layer, and never to a smaller one or a multiple of that, even where the two lattices match, so it usually meets the face at many different sites. The work of adhesion is the work to part them, or twice the metal's surface energy if that is less. The contact angle follows from it by the Young–Dupré equation.", "method": "r²SCAN+rVV10 with PAW at 450 eV, in our DFT code. The learned potential PET-MAD searched for the face's reconstruction and the film's placing, and DFT relaxed the lowest that it found, with the ceramic's lower half held and the film's outer layers rigid. There is no dipole correction. Each material's crystal and surface energy, and an insulator's band edges, were calculated once beforehand, and aren't among this design's timed runs.", "check_against_measurements": {"summary": "The work of adhesion was compared with published wetting, mostly read at second hand (Samsonov 1980, Xiao 1996, Nicholas 1998, Frage 2002, and others). Nearly all is of liquid drops, whose works were divided by 0.78, the median ratio of the liquids' measured tensions to the calculated surface energies. Only six pairs on these crystals were scored, too few for a verdict. Changes between Ag, Cu, Co and Ni on TiN were 0.89 J/m² off, against 1.68 for predicting none. The one change of substrate was 2.7 J/m² off, against a single doubtful angle for Co on ZrN, so the least change is supported only for a change of metal. On TiN and TiC, Ag, Cu, Co and Sn came out 0.5 to 1.2 J/m² too high. Pairs that reacted in the laboratory or were disputed were left out, though some are allowed here, such as Co on TiC. The angle was not scored, and the height is unchecked. Those six are all on the rock salt structure. Two that were found later, Cu on Mo₂C and Ag on Ti₂SnC, were missed by 0.1 and 0.2 J/m². The second was calculated to wet fully, so its value is just twice silver's surface energy. The other structures are unchecked, as are films of Sb, Bi and compounds.", "properties": {"work of adhesion": {"bar": "missed, with an error in a change of 1.30 J/m² where at most 0.45 was allowed, on 4 independent changes where 8 were needed", "least_change_taken_as_resolved": "1.5 J/m²"}}}, "warnings": ["This method makes chromium far too magnetic, with 2.4 to 2.8 μB inside test films and a lattice constant of 2.945 Å in our DFT code, and 2.7 μB and 2.950 Å for the crystal in VASP, against a measured 0.62 μB and 2.884 Å (as quoted by Harris-Lee et al. 2021, arXiv:2103.02532). Held nonmagnetic, in cells of other strains, its surface energy was a quarter higher, and its work to part about 0.1 J/m² higher on three oxides and 1.0 higher on one nitride. So its values needn't be real chromium's.", "The pair was screened for reactions by a potential with no spin, which can miss this metal's."], "work_of_adhesion_J_per_m2": 3.22, "work_to_part_J_per_m2": 3.22, "work_to_part_before_sides_relax_J_per_m2": 4.66, "work_to_part_by_PET_MAD_J_per_m2": 3.81, "given_back_as_sides_relax_J_per_m2": {"film": 0.23, "ceramic": 1.22}, "contact_angle_degrees": 88, "metal_surface_energy_J_per_m2": 3.13, "ceramic_surface_energy_mean_of_both_faces_J_per_m2": 1.97, "first_layer_above_highest_ceramic_atom_angstrom": 1.57, "first_layer_to_nearest_ceramic_atom": {"Cr–Nb": {"least_angstrom": 2.56, "mean_angstrom": 2.71, "film_atoms": 10, "film_atoms_near_the_least": 8, "near_means_within_angstrom": 0.35}, "Cr–C": {"least_angstrom": 2.1, "mean_angstrom": 2.15, "film_atoms": 10, "film_atoms_near_the_least": 10, "near_means_within_angstrom": 0.35}}, "in_the_top_angstrom_of_a_cell_of_the_bare_face": "1 C and 1 Nb", "area_angstrom2": 60.1, "film_principal_strains": [0.0194, -0.0389], "angle_as_laid_between_film_shortest_in_plane_bond_and_face_shortest_repeat_degrees": 7.1, "k_mesh": [4, 3, 1], "structure_relaxed_by_PET_MAD": {"cell_angstrom": [[3.165, 6.329, 0.0], [-6.329, 6.329, 0.0], [0.0, 0.0, 25.917]], "elements": ["Nb", "Nb", "Nb", "Nb", "Nb", "Nb", "C", "C", "C", "C", "C", "C", "Nb", "Nb", "Nb", "Nb", "Nb", "Nb", "C", "C", "C", "C", "C", "C", "Nb", "Nb", "Nb", "Nb", "Nb", "Nb", "C", "C", "C", "C", "C", "C", "Nb", "Nb", "Nb", "Nb", "Nb", "Nb", "C", "C", "C", "C", "C", "C", "Cr", "Cr", "Cr", "Cr", "Cr", "Cr", "Cr", "Cr", "Cr", "Cr", "Cr", "Cr", "Cr", "Cr", "Cr", "Cr", "Cr", "Cr", "Cr", "Cr", "Cr", "Cr", "Cr", "Cr", "Cr", "Cr", "Cr", "Cr", "Cr", "Cr", "Cr", "Cr", "Cr", "Cr", "Cr", "Cr", "Cr", "Cr", "Cr", "Cr"], "positions_angstrom": [[-1.583, 4.746, 5.676], [-1.583, 7.911, 5.676], [-1.583, 11.076, 5.676], [-4.747, 7.911, 5.676], [1.582, 4.746, 5.676], [1.582, 7.911, 5.676], [-3.165, 6.328, 5.5], [-3.165, 9.492, 5.5], [3.164, 6.328, 5.5], [-0.001, 3.163, 5.5], [-0.001, 6.328, 5.5], [-0.001, 9.492, 5.5], [-3.164, 3.164, 7.774], [-3.164, 6.329, 7.774], [-3.164, 9.494, 7.774], [0.0, 0.0, 7.774], [0.0, 3.164, 7.774], [0.0, 6.329, 7.774], [-1.582, 4.747, 7.774], [-1.582, 7.911, 7.774], [-4.747, 4.747, 7.774], [-4.747, 7.911, 7.774], [1.582, 4.747, 7.774], [-1.582, 1.582, 7.774], [-1.572, 4.741, 9.936], [-1.578, 7.881, 9.988], [-4.752, 4.78, 9.987], [-4.762, 7.917, 9.937], [1.568, 4.755, 9.934], [-1.574, 1.573, 9.935], [-3.166, 6.326, 10.009], [-3.17, 9.491, 9.979], [-0.014, 0.002, 10.048], [-0.002, 3.162, 10.018], [0.009, 6.32, 10.05], [-3.164, 3.162, 9.979], [-3.202, 3.137, 12.12], [-3.164, 6.333, 12.208], [-3.123, 9.525, 12.12], [-6.256, 6.32, 12.239], [0.002, 3.168, 12.191], [-0.069, 6.344, 12.241], [-1.532, 4.692, 12.846], [-1.607, 7.94, 12.244], [-1.556, 11.049, 12.243], [-4.793, 7.974, 12.847], [1.622, 4.703, 12.886], [1.547, 7.964, 12.889], [-1.484, 10.859, 14.251], [-3.299, 14.412, 14.406], [-5.152, 18.433, 14.53], [-1.021, 15.758, 14.395], [-5.754, 13.47, 14.549], [-1.676, 8.138, 14.252], [-3.737, 11.856, 14.55], [-5.302, 15.898, 14.396], [-1.173, 13.22, 14.531], [-3.024, 17.242, 14.406], [-6.807, 15.248, 16.356], [-2.373, 12.626, 16.422], [-4.251, 16.45, 16.406], [0.156, 13.951, 16.372], [-4.914, 11.389, 16.435], [-2.68, 10.07, 16.355], [-4.574, 13.929, 16.434], [-0.149, 11.367, 16.371], [-2.072, 15.195, 16.407], [-3.95, 19.021, 16.423], [-1.423, 10.759, 18.335], [-3.321, 14.557, 18.335], [-5.22, 18.354, 18.335], [-0.79, 15.822, 18.335], [-5.853, 13.291, 18.335], [-1.739, 8.228, 18.335], [-3.638, 12.025, 18.335], [-5.536, 15.822, 18.335], [-1.106, 13.291, 18.335], [-3.005, 17.088, 18.335], [-6.802, 15.19, 20.417], [-2.372, 12.658, 20.417], [-4.271, 16.455, 20.417], [0.16, 13.924, 20.417], [-4.904, 11.392, 20.417], [-2.688, 10.126, 20.417], [-4.587, 13.924, 20.417], [-0.157, 11.392, 20.417], [-2.056, 15.19, 20.417], [-3.954, 18.987, 20.417]]}, "structure_relaxed_by_DFT": {"cell_angstrom": [[3.165, 6.329, 0.0], [-6.329, 6.329, 0.0], [0.0, 0.0, 25.917]], "elements": ["Nb", "Nb", "Nb", "Nb", "Nb", "Nb", "C", "C", "C", "C", "C", "C", "Nb", "Nb", "Nb", "Nb", "Nb", "Nb", "C", "C", "C", "C", "C", "C", "Nb", "Nb", "Nb", "Nb", "Nb", "Nb", "C", "C", "C", "C", "C", "C", "Nb", "Nb", "Nb", "Nb", "Nb", "Nb", "C", "C", "C", "C", "C", "C", "Cr", "Cr", "Cr", "Cr", "Cr", "Cr", "Cr", "Cr", "Cr", "Cr", "Cr", "Cr", "Cr", "Cr", "Cr", "Cr", "Cr", "Cr", "Cr", "Cr", "Cr", "Cr", "Cr", "Cr", "Cr", "Cr", "Cr", "Cr", "Cr", "Cr", "Cr", "Cr", "Cr", "Cr", "Cr", "Cr", "Cr", "Cr", "Cr", "Cr"], "positions_angstrom": [[-1.583, 4.746, 5.676], [-1.583, 7.911, 5.676], [-1.583, 11.076, 5.676], [-4.747, 7.911, 5.676], [1.582, 4.746, 5.676], [1.582, 7.911, 5.676], [-3.165, 6.328, 5.5], [-3.165, 9.492, 5.5], [3.164, 6.328, 5.5], [-0.001, 3.163, 5.5], [-0.001, 6.328, 5.5], [-0.001, 9.492, 5.5], [-3.164, 3.164, 7.774], [-3.164, 6.329, 7.774], [-3.164, 9.494, 7.774], [0.0, 0.0, 7.774], [0.0, 3.164, 7.774], [0.0, 6.329, 7.774], [-1.582, 4.747, 7.774], [-1.582, 7.911, 7.774], [-4.747, 4.747, 7.774], [-4.747, 7.911, 7.774], [1.582, 4.747, 7.774], [-1.582, 1.582, 7.774], [-1.564, 4.723, 9.919], [-1.59, 7.869, 9.962], [-4.737, 4.79, 9.962], [-4.763, 7.936, 9.919], [1.561, 4.762, 9.928], [-1.559, 1.567, 9.928], [-3.164, 6.33, 10.025], [-3.159, 9.5, 9.983], [-0.003, 0.001, 10.05], [0.0, 3.165, 10.027], [0.004, 6.329, 10.05], [-3.169, 3.158, 9.982], [-3.215, 3.136, 12.08], [-3.165, 6.329, 12.163], [-3.115, 9.522, 12.08], [-6.252, 6.319, 12.195], [-0.0, 3.165, 12.163], [-0.077, 6.339, 12.195], [-1.537, 4.703, 12.836], [-1.608, 7.945, 12.205], [-1.556, 11.043, 12.205], [-4.793, 7.956, 12.836], [1.611, 4.696, 12.89], [1.553, 7.963, 12.89], [-1.456, 10.817, 14.289], [-3.288, 14.405, 14.44], [-5.191, 18.419, 14.589], [-0.994, 15.759, 14.418], [-5.77, 13.441, 14.589], [-1.708, 8.171, 14.289], [-3.724, 11.876, 14.59], [-5.335, 15.888, 14.417], [-1.138, 13.227, 14.589], [-3.04, 17.241, 14.44], [-6.804, 15.231, 16.51], [-2.376, 12.626, 16.578], [-4.255, 16.462, 16.554], [0.151, 13.942, 16.546], [-4.923, 11.382, 16.581], [-2.689, 10.086, 16.511], [-4.57, 13.935, 16.581], [-0.15, 11.376, 16.546], [-2.074, 15.185, 16.554], [-3.953, 19.021, 16.577], [-1.424, 10.76, 18.639], [-3.322, 14.558, 18.639], [-5.221, 18.355, 18.639], [-0.791, 15.823, 18.639], [-5.854, 13.292, 18.639], [-1.74, 8.228, 18.639], [-3.639, 12.026, 18.639], [-5.538, 15.823, 18.639], [-1.107, 13.292, 18.639], [-3.006, 17.089, 18.639], [-6.804, 15.19, 20.722], [-2.373, 12.659, 20.722], [-4.272, 16.456, 20.722], [0.158, 13.925, 20.722], [-4.905, 11.393, 20.722], [-2.69, 10.127, 20.722], [-4.588, 13.925, 20.722], [-0.158, 11.393, 20.722], [-2.057, 15.19, 20.722], [-3.956, 18.988, 20.722]]}, "notes_on_the_results": {"warnings": ["The ceramic's top, from which the height is taken, is at its highest C, and 0.62 Å above the bare face's. Of the atoms in its outer 1 Å, 4 of 6 C have risen by 0.56 to 0.62 Å. The rest have kept their heights within 0.1 Å."]}, "run_times": ["search of a film's placings with PET-MAD (88 atoms): 55 s on 16 vCPUs (Intel Xeon).", "r²SCAN+rVV10 relaxation of a slab in our DFT code, 6 runs (40 to 88 atoms): 25 to 526 s each on 16 vCPUs (AMD EPYC, Intel Xeon)."]}